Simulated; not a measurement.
{"material": "monolayer InSe on Mo(100)", "family": "contacts to monolayer semiconductors", "design": {"channel": "InSe", "contact": "Mo", "face": "(100)"}, "system": "monolayer InSe on Mo(100)", "channel": "InSe", "contact": "Mo", "contact_structure": "bcc", "contact_face": "(100)", "method": "One unstrained sheet on a slab of the contact, relaxed in r²SCAN+rVV10 by our DFT code, with 0.1 eV of Gaussian smearing, from a structure that the learned potential PET-MAD had chosen and relaxed. The free sheet's HSE06 band edges, with spin–orbit shifts from r²SCAN in VASP, are placed by the electrostatic potential at the sheet's innermost atoms. The values are the cells' weighted mean.", "check_against_measurements": {"summary": "Against published spectra of 18 monolayers on clean conductors (such as those of Bruix et al.), hole barriers were 0.20 eV off (root mean square, and 0.64 at worst), and the change from one channel to another 0.13 eV off, while three monolayer transistors' electron barriers (Xing et al. and Liu et al.) were 0.16 to 0.63 eV under the calculated ones. The change from one contact to another is much less sure: in those spectra it was 0.23 eV off, no better than predicting no change (0.20), and in devices, mostly of thicker flakes that were calculated as one sheet, it was 0.34 eV off against 0.42, a gain that rests on one laboratory's series, with only 5 of 14 large calculated changes measured at half their size or more. One more measured contact gave no result, as its relaxation didn't settle. A later comparison, with one spectrum each of MoSSe, WSSe, PtTe₂, phosphorene, arsenene and PbI₂ (such as that of Sakano et al.), was worse: their hole barriers were 0.38 eV off (0.73 for phosphorene), and a change of channel 0.41 eV, against 0.73 for predicting none. Beyond those, only the dichalcogenides of Mo and W, PtSe₂, InSe and GaSe were compared. The other properties, the metallic compounds and most of the other contacts weren't.", "properties": {"electron barrier": {"bar": "missed, with an error of 0.23 eV in a change of contact in spectra, against 0.20 for predicting no change, though it met the bar in devices and, over all the spectra, for a change of channel", "least_change_taken_as_resolved": "0.45 eV"}, "hole barrier": {"bar": "missed, with an error of 0.23 eV in a change of contact in spectra, against 0.20 for predicting no change, though it met the bar in devices and, over all the spectra, for a change of channel", "least_change_taken_as_resolved": "0.45 eV"}}, "failed": {"a barrier's change between two contacts, against spectra": "an error in a change of 0.23 eV, against a bar of 0.40 and 0.20 for predicting no change, though it beat that against devices"}}, "limits": "This is an ideal, clean and static contact to an undoped sheet, unlike a metal that is evaporated straight onto one. The free sheet's edges are moved rigidly, which leaves out the contact's screening of the gap and the mixing of their states. Barriers read from transistors can be far lower. Only Fe, Co and Ni have spin, and no charge density wave is looked for. The sheet can shift one thin slab's work function by up to about 0.3 eV.", "notes": ["a spacing that is marked as unreliable counted the atoms within 0.9 Å of the sheet's lowest, and the one beside it is of its whole lowest plane"], "caution": "Some of these results are doubtful; see the notes after them.", "definitions": "The electron barrier is the sheet's conduction edge less the Fermi level, and the hole barrier the Fermi level less its valence edge. The spacing is between the two facing planes of atoms. The work of separation parts the two without letting either relax.", "free_sheet": {"lattice_A": [4.007, 4.007], "ionisation_energy_eV": 6.473, "electron_affinity_eV": 4.061}, "values": {"electron_barrier_eV": 1.051, "hole_barrier_eV": 1.361, "work_function_of_slab_underside_eV": 3.924, "vacuum_level_change_on_adding_sheet_eV": 1.291, "rigid_work_of_separation_J_per_m2": 4.779, "spacing_between_outer_planes_A": 1.762}, "cells": [{"contact_thickness": "6 planes", "contact_strains": [0.0276, -0.0334], "area_A2": 166.87, "weight": 0.5, "values": {"electron_barrier_eV": 1.072, "hole_barrier_eV": 1.34, "work_function_of_slab_underside_eV": 3.893, "vacuum_level_change_on_adding_sheet_eV": 1.346, "rigid_work_of_separation_J_per_m2": 4.802, "spacing_between_outer_planes_A": 1.74}, "largest_force_eV_per_A": 0.07, "structure_from_learned_potential": {"cell_A": [[0.0, 6.941, 0.0], [-24.043, 0.0, 0.0], [0.0, 0.0, 29.952]], "symbols": ["In", "In", "Se", "Se", "In", "In", "Se", "Se", "In", "In", "Se", "Se", "In", "In", "Se", "Se", "In", "In", "Se", "Se", "In", "In", "Se", "Se", "In", "In", "Se", "Se", "In", "In", "Se", "Se", "In", "In", "Se", "Se", "In", "In", "Se", "Se", "In", "In", "Se", "Se", "In", "In", "Se", "Se", "Mo", "Mo", "Mo", "Mo", "Mo", "Mo", "Mo", "Mo", "Mo", "Mo", "Mo", "Mo", "Mo", "Mo", "Mo", "Mo", "Mo", "Mo", "Mo", "Mo", "Mo", "Mo", "Mo", "Mo", "Mo", "Mo", "Mo", "Mo", "Mo", "Mo", "Mo", "Mo", "Mo", "Mo", "Mo", "Mo", "Mo", "Mo", "Mo", "Mo", "Mo", "Mo", "Mo", "Mo", "Mo", "Mo", "Mo", "Mo", "Mo", "Mo", "Mo", "Mo", "Mo", "Mo", "Mo", "Mo", "Mo", "Mo", "Mo", "Mo", "Mo", "Mo", "Mo", "Mo", "Mo", "Mo", "Mo", "Mo", "Mo", "Mo", "Mo", "Mo", "Mo", "Mo", "Mo", "Mo", "Mo", "Mo", "Mo", "Mo", "Mo", "Mo", "Mo", "Mo", "Mo", "Mo", "Mo", "Mo", "Mo", "Mo", "Mo", "Mo", "Mo", "Mo", "Mo", "Mo", "Mo", "Mo", "Mo", "Mo", "Mo", "Mo"], "positions_A": [[-30.156, 2.233, 20.898], [-31.689, 2.536, 18.59], [-29.741, 4.622, 21.949], [-31.436, 4.584, 16.775], [-32.007, 5.813, 21.244], [-33.125, 6.044, 18.568], [-31.801, 8.075, 22.648], [-33.136, 8.107, 16.134], [-26.092, 1.853, 19.44], [-26.208, 0.765, 16.694], [-26.111, 4.207, 20.719], [-26.463, 3.868, 16.763], [-28.286, 5.552, 19.936], [-28.71, 5.836, 17.14], [-27.903, 7.863, 21.173], [-29.816, 8.301, 16.808], [-21.966, 2.126, 20.672], [-21.081, 2.618, 18.086], [-22.2, 4.58, 21.593], [-21.19, 4.93, 16.833], [-23.966, 5.474, 19.793], [-24.138, 5.384, 16.962], [-24.209, 7.79, 21.092], [-23.237, 8.975, 16.129], [-17.984, 2.149, 21.21], [-18.315, 4.037, 18.837], [-18.023, 4.511, 22.477], [-17.694, 4.55, 16.094], [-19.849, 5.715, 20.902], [-17.859, 7.132, 18.837], [-20.193, 7.986, 22.283], [-19.493, 8.032, 16.646], [-13.941, 2.358, 21.562], [-13.523, 2.285, 18.736], [-13.948, 4.624, 22.938], [-14.203, 4.248, 16.908], [-15.839, 5.64, 21.366], [-14.91, 6.409, 18.64], [-16.032, 8.011, 22.619], [-16.124, 8.388, 16.148], [-9.922, 2.358, 21.664], [-10.594, 2.533, 18.878], [-9.779, 4.725, 22.877], [-10.701, 4.044, 16.208], [-11.912, 5.797, 21.72], [-11.882, 6.638, 18.972], [-11.971, 8.153, 22.952], [-12.239, 7.009, 16.107], [-2.882, 5.572, 14.82], [-1.359, 2.89, 14.727], [-0.02, 0.076, 14.662], [-5.785, 4.543, 14.714], [-4.3, 1.645, 14.733], [-10.075, 6.143, 14.695], [-8.617, 3.43, 14.773], [-7.095, 0.525, 14.722], [-12.751, 4.798, 14.796], [-11.184, 1.978, 14.711], [-16.953, 6.517, 14.627], [-15.576, 3.676, 14.785], [-14.15, 0.819, 14.656], [-19.763, 5.263, 14.73], [-18.259, 2.329, 14.739], [-22.568, 4.154, 14.742], [-21.173, 1.24, 14.7], [-0.704, 4.893, 13.248], [-23.309, 2.079, 13.178], [-21.924, 6.171, 13.234], [-3.558, 3.659, 13.234], [-2.106, 0.813, 13.278], [-7.774, 5.34, 13.218], [-6.367, 2.446, 13.231], [-4.924, 6.53, 13.284], [-10.625, 4.081, 13.175], [-9.19, 1.25, 13.185], [-14.878, 5.737, 13.227], [-13.438, 2.821, 13.217], [-12.023, -0.059, 13.167], [-17.683, 4.444, 13.176], [-16.268, 1.666, 13.165], [-20.494, 3.262, 13.252], [-19.061, 0.36, 13.197], [-22.628, 4.083, 11.581], [-21.214, 1.225, 11.581], [-19.8, 5.308, 11.581], [-1.414, 2.858, 11.581], [-24.043, 6.941, 11.581], [-5.657, 4.491, 11.581], [-4.243, 1.633, 11.581], [-2.829, 5.716, 11.581], [-8.486, 3.266, 11.581], [-7.071, 0.408, 11.581], [-12.728, 4.899, 11.581], [-11.314, 2.041, 11.581], [-9.9, 6.124, 11.581], [-15.557, 3.674, 11.581], [-14.143, 0.816, 11.581], [-18.386, 2.45, 11.581], [-16.971, 6.532, 11.581], [-20.507, 3.266, 10.061], [-19.093, 0.408, 10.061], [-17.678, 4.491, 10.061], [-23.336, 2.041, 10.061], [-21.921, 6.124, 10.061], [-3.536, 3.674, 10.061], [-2.121, 0.816, 10.061], [-0.707, 4.899, 10.061], [-6.364, 2.45, 10.061], [-4.95, 6.532, 10.061], [-10.607, 4.083, 10.061], [-9.193, 1.225, 10.061], [-7.779, 5.308, 10.061], [-13.436, 2.858, 10.061], [-12.021, 6.941, 10.061], [-16.264, 1.633, 10.061], [-14.85, 5.716, 10.061], [-18.386, 2.45, 8.368], [-16.971, 6.532, 8.368], [-15.557, 3.674, 8.368], [-21.214, 1.225, 8.368], [-19.8, 5.308, 8.368], [-1.414, 2.858, 8.368], [0.0, 0.0, 8.368], [-22.628, 4.083, 8.368], [-4.243, 1.633, 8.368], [-2.829, 5.716, 8.368], [-8.486, 3.266, 8.368], [-7.071, 0.408, 8.368], [-5.657, 4.491, 8.368], [-11.314, 2.041, 8.368], [-9.9, 6.124, 8.368], [-14.143, 0.816, 8.368], [-12.728, 4.899, 8.368], [-16.264, 1.633, 7.0], [-14.85, 5.716, 7.0], [-13.436, 2.858, 7.0], [-19.093, 0.408, 7.0], [-17.678, 4.491, 7.0], [-23.336, 2.041, 7.0], [-21.921, 6.124, 7.0], [-20.507, 3.266, 7.0], [-2.121, 0.816, 7.0], [-0.707, 4.899, 7.0], [-6.364, 2.45, 7.0], [-4.95, 6.532, 7.0], [-3.536, 3.674, 7.0], [-9.193, 1.225, 7.0], [-7.779, 5.308, 7.0], [-12.021, 6.941, 7.0], [-10.607, 4.083, 7.0]]}, "structure_after_dft": {"cell_A": [[0.0, 6.941, 0.0], [-24.043, 0.0, 0.0], [0.0, 0.0, 29.952]], "symbols": ["In", "In", "Se", "Se", "In", "In", "Se", "Se", "In", "In", "Se", "Se", "In", "In", "Se", "Se", "In", "In", "Se", "Se", "In", "In", "Se", "Se", "In", "In", "Se", "Se", "In", "In", "Se", "Se", "In", "In", "Se", "Se", "In", "In", "Se", "Se", "In", "In", "Se", "Se", "In", "In", "Se", "Se", "Mo", "Mo", "Mo", "Mo", "Mo", "Mo", "Mo", "Mo", "Mo", "Mo", "Mo", "Mo", "Mo", "Mo", "Mo", "Mo", "Mo", "Mo", "Mo", "Mo", "Mo", "Mo", "Mo", "Mo", "Mo", "Mo", "Mo", "Mo", "Mo", "Mo", "Mo", "Mo", "Mo", "Mo", "Mo", "Mo", "Mo", "Mo", "Mo", "Mo", "Mo", "Mo", "Mo", "Mo", "Mo", "Mo", "Mo", "Mo", "Mo", "Mo", "Mo", "Mo", "Mo", "Mo", "Mo", "Mo", "Mo", "Mo", "Mo", "Mo", "Mo", "Mo", "Mo", "Mo", "Mo", "Mo", "Mo", "Mo", "Mo", "Mo", "Mo", "Mo", "Mo", "Mo", "Mo", "Mo", "Mo", "Mo", "Mo", "Mo", "Mo", "Mo", "Mo", "Mo", "Mo", "Mo", "Mo", "Mo", "Mo", "Mo", "Mo", "Mo", "Mo", "Mo", "Mo", "Mo", "Mo", "Mo", "Mo", "Mo", "Mo", "Mo"], "positions_A": [[-30.183, 2.07, 20.965], [-31.517, 2.415, 18.549], [-29.735, 4.437, 22.043], [-31.291, 4.463, 16.802], [-31.989, 5.61, 21.32], [-33.002, 5.603, 18.674], [-31.882, 7.892, 22.677], [-33.092, 8.117, 16.087], [-26.192, 1.801, 19.324], [-26.14, 0.702, 16.664], [-26.113, 4.07, 20.71], [-27.449, 3.507, 16.236], [-28.294, 5.39, 20.011], [-28.568, 5.863, 17.252], [-27.905, 7.743, 21.17], [-29.875, 8.052, 16.81], [-22.038, 2.022, 20.479], [-21.046, 2.983, 18.094], [-22.336, 4.473, 21.439], [-21.316, 5.188, 16.763], [-24.064, 5.284, 19.514], [-24.491, 5.069, 16.693], [-24.231, 7.628, 20.8], [-23.192, 8.915, 16.176], [-18.087, 2.148, 21.128], [-17.788, 4.347, 18.972], [-18.212, 4.38, 22.561], [-17.718, 4.619, 16.163], [-19.94, 5.426, 20.709], [-17.648, 7.543, 18.63], [-20.234, 7.773, 21.978], [-19.557, 8.3, 16.728], [-14.032, 2.173, 21.525], [-13.305, 2.49, 18.808], [-14.074, 4.503, 22.758], [-14.195, 4.238, 16.931], [-16.075, 5.414, 21.266], [-14.716, 6.458, 18.61], [-16.152, 7.832, 22.438], [-16.133, 8.363, 16.22], [-10.049, 2.076, 21.691], [-10.399, 2.843, 18.933], [-9.944, 4.52, 22.756], [-10.682, 4.051, 16.179], [-12.026, 5.651, 21.501], [-11.491, 6.875, 18.919], [-12.119, 7.922, 22.941], [-12.282, 7.069, 16.14], [-2.87, 5.662, 14.734], [-1.358, 2.876, 14.731], [0.01, 0.064, 14.633], [-5.682, 4.482, 14.687], [-4.287, 1.641, 14.715], [-10.041, 6.142, 14.697], [-8.585, 3.428, 14.739], [-7.072, 0.455, 14.656], [-12.746, 4.805, 14.763], [-11.206, 2.0, 14.686], [-16.962, 6.538, 14.601], [-15.596, 3.67, 14.782], [-14.166, 0.85, 14.623], [-19.774, 5.257, 14.679], [-18.266, 2.388, 14.727], [-22.602, 4.157, 14.704], [-21.166, 1.24, 14.664], [-0.705, 4.902, 13.237], [-23.307, 2.067, 13.228], [-21.927, 6.163, 13.209], [-3.559, 3.664, 13.247], [-2.114, 0.818, 13.254], [-7.783, 5.334, 13.196], [-6.363, 2.439, 13.218], [-4.929, 6.49, 13.24], [-10.631, 4.093, 13.209], [-9.188, 1.244, 13.217], [-14.876, 5.737, 13.212], [-13.445, 2.849, 13.193], [-12.024, -0.038, 13.212], [-17.679, 4.458, 13.214], [-16.269, 1.662, 13.195], [-20.496, 3.268, 13.226], [-19.067, 0.364, 13.199], [-22.628, 4.083, 11.596], [-21.214, 1.225, 11.596], [-19.8, 5.308, 11.596], [-1.414, 2.858, 11.596], [-24.043, 6.941, 11.596], [-5.657, 4.491, 11.596], [-4.243, 1.633, 11.596], [-2.829, 5.716, 11.596], [-8.486, 3.266, 11.596], [-7.071, 0.408, 11.596], [-12.728, 4.899, 11.596], [-11.314, 2.041, 11.596], [-9.9, 6.124, 11.596], [-15.557, 3.674, 11.596], [-14.143, 0.816, 11.596], [-18.386, 2.45, 11.596], [-16.971, 6.532, 11.596], [-20.507, 3.266, 10.09], [-19.093, 0.408, 10.09], [-17.678, 4.491, 10.09], [-23.336, 2.041, 10.09], [-21.921, 6.124, 10.09], [-3.536, 3.674, 10.09], [-2.121, 0.816, 10.09], [-0.707, 4.899, 10.09], [-6.364, 2.45, 10.09], [-4.95, 6.532, 10.09], [-10.607, 4.083, 10.09], [-9.193, 1.225, 10.09], [-7.779, 5.308, 10.09], [-13.436, 2.858, 10.09], [-12.021, 6.941, 10.09], [-16.264, 1.633, 10.09], [-14.85, 5.716, 10.09], [-18.386, 2.45, 8.428], [-16.971, 6.532, 8.428], [-15.557, 3.674, 8.428], [-21.214, 1.225, 8.428], [-19.8, 5.308, 8.428], [-1.414, 2.858, 8.428], [0.0, 0.0, 8.428], [-22.628, 4.083, 8.428], [-4.243, 1.633, 8.428], [-2.829, 5.716, 8.428], [-8.486, 3.266, 8.428], [-7.071, 0.408, 8.428], [-5.657, 4.491, 8.428], [-11.314, 2.041, 8.428], [-9.9, 6.124, 8.428], [-14.143, 0.816, 8.428], [-12.728, 4.899, 8.428], [-16.264, 1.633, 7.053], [-14.85, 5.716, 7.053], [-13.436, 2.858, 7.053], [-19.093, 0.408, 7.053], [-17.678, 4.491, 7.053], [-23.336, 2.041, 7.053], [-21.921, 6.124, 7.053], [-20.507, 3.266, 7.053], [-2.121, 0.816, 7.053], [-0.707, 4.899, 7.053], [-6.364, 2.45, 7.053], [-4.95, 6.532, 7.053], [-3.536, 3.674, 7.053], [-9.193, 1.225, 7.053], [-7.779, 5.308, 7.053], [-12.021, 6.941, 7.053], [-10.607, 4.083, 7.053]]}}, {"contact_thickness": "7 planes", "contact_strains": [0.0276, -0.0334], "area_A2": 166.87, "weight": 0.5, "values": {"electron_barrier_eV": 1.03, "hole_barrier_eV": 1.382, "work_function_of_slab_underside_eV": 3.956, "vacuum_level_change_on_adding_sheet_eV": 1.235, "rigid_work_of_separation_J_per_m2": 4.756, "spacing_between_outer_planes_A": 1.782}, "largest_force_eV_per_A": 0.088, "structure_from_learned_potential": {"cell_A": [[0.0, 6.941, 0.0], [-24.043, 0.0, 0.0], [0.0, 0.0, 31.562]], "symbols": ["In", "In", "Se", "Se", "In", "In", "Se", "Se", "In", "In", "Se", "Se", "In", "In", "Se", "Se", "In", "In", "Se", "Se", "In", "In", "Se", "Se", "In", "In", "Se", "Se", "In", "In", "Se", "Se", "In", "In", "Se", "Se", "In", "In", "Se", "Se", "In", "In", "Se", "Se", "In", "In", "Se", "Se", "Mo", "Mo", "Mo", "Mo", "Mo", "Mo", "Mo", "Mo", "Mo", "Mo", "Mo", "Mo", "Mo", "Mo", "Mo", "Mo", "Mo", "Mo", "Mo", "Mo", "Mo", "Mo", "Mo", "Mo", "Mo", "Mo", "Mo", "Mo", "Mo", "Mo", "Mo", "Mo", "Mo", "Mo", "Mo", "Mo", "Mo", "Mo", "Mo", "Mo", "Mo", "Mo", "Mo", "Mo", "Mo", "Mo", "Mo", "Mo", "Mo", "Mo", "Mo", "Mo", "Mo", "Mo", "Mo", "Mo", "Mo", "Mo", "Mo", "Mo", "Mo", "Mo", "Mo", "Mo", "Mo", "Mo", "Mo", "Mo", "Mo", "Mo", "Mo", "Mo", "Mo", "Mo", "Mo", "Mo", "Mo", "Mo", "Mo", "Mo", "Mo", "Mo", "Mo", "Mo", "Mo", "Mo", "Mo", "Mo", "Mo", "Mo", "Mo", "Mo", "Mo", "Mo", "Mo", "Mo", "Mo", "Mo", "Mo", "Mo", "Mo", "Mo", "Mo", "Mo", "Mo", "Mo", "Mo", "Mo", "Mo", "Mo", "Mo", "Mo", "Mo", "Mo", "Mo", "Mo", "Mo", "Mo", "Mo"], "positions_A": [[-42.414, 3.831, 23.175], [-42.323, 4.31, 20.313], [-42.515, 6.121, 24.509], [-42.583, 6.337, 18.398], [-44.509, 7.071, 23.034], [-43.579, 8.342, 20.42], [-44.583, 9.536, 24.103], [-44.443, 10.082, 17.678], [-38.448, 3.728, 23.144], [-39.436, 4.96, 20.571], [-38.364, 6.192, 24.202], [-39.061, 5.795, 17.615], [-40.557, 7.361, 23.211], [-40.497, 7.775, 20.352], [-40.46, 9.637, 24.562], [-40.949, 9.697, 18.388], [-34.692, 3.722, 22.279], [-36.637, 4.106, 20.28], [-34.2, 6.114, 23.306], [-35.789, 6.141, 18.387], [-36.463, 7.358, 22.729], [-37.528, 7.711, 20.082], [-36.238, 9.586, 24.182], [-37.431, 9.719, 17.81], [-30.554, 3.424, 20.974], [-30.431, 2.294, 18.31], [-30.614, 5.789, 22.171], [-31.395, 5.174, 17.988], [-32.76, 7.155, 21.326], [-33.128, 7.736, 18.57], [-32.398, 9.423, 22.659], [-34.136, 10.146, 18.376], [-26.301, 3.645, 22.075], [-24.724, 4.62, 19.98], [-26.738, 6.082, 23.033], [-25.524, 6.586, 18.39], [-28.444, 6.918, 21.186], [-28.673, 6.731, 18.357], [-28.554, 9.29, 22.392], [-27.461, 10.566, 17.742], [-22.618, 3.677, 22.772], [-21.278, 5.162, 20.484], [-22.669, 6.002, 24.124], [-22.001, 6.194, 17.75], [-24.357, 7.198, 22.422], [-22.532, 8.335, 20.367], [-24.746, 9.453, 23.876], [-23.826, 9.753, 18.273], [-2.8, 5.753, 16.336], [-1.387, 2.876, 16.289], [-0.001, -0.05, 16.333], [-5.569, 4.5, 16.358], [-4.264, 1.7, 16.255], [-10.056, 6.124, 16.343], [-8.504, 3.408, 16.381], [-7.165, 0.304, 16.358], [-12.875, 4.986, 16.355], [-11.324, 2.226, 16.366], [-17.06, 6.493, 16.288], [-15.476, 3.53, 16.388], [-14.084, 0.838, 16.247], [-19.905, 5.401, 16.368], [-18.336, 2.503, 16.294], [-22.532, 3.964, 16.356], [-21.231, 1.191, 16.229], [-0.701, 4.899, 14.827], [-23.305, 1.994, 14.782], [-21.938, 6.081, 14.751], [-3.508, 3.692, 14.75], [-2.128, 0.855, 14.813], [-7.803, 5.31, 14.776], [-6.35, 2.45, 14.86], [-4.954, 6.514, 14.815], [-10.611, 4.087, 14.802], [-9.185, 1.196, 14.884], [-14.876, 5.677, 14.766], [-13.426, 2.878, 14.742], [-12.032, 0.026, 14.802], [-17.684, 4.496, 14.806], [-16.239, 1.579, 14.794], [-20.492, 3.302, 14.767], [-19.124, 0.453, 14.791], [-22.628, 4.083, 13.195], [-21.214, 1.225, 13.195], [-19.8, 5.308, 13.195], [-1.414, 2.858, 13.195], [-24.043, 6.941, 13.195], [-5.657, 4.491, 13.195], [-4.243, 1.633, 13.195], [-2.829, 5.716, 13.195], [-8.486, 3.266, 13.195], [-7.071, 0.408, 13.195], [-12.728, 4.899, 13.195], [-11.314, 2.041, 13.195], [-9.9, 6.124, 13.195], [-15.557, 3.674, 13.195], [-14.143, 0.816, 13.195], [-18.386, 2.45, 13.195], [-16.971, 6.532, 13.195], [-20.507, 3.266, 11.611], [-19.093, 0.408, 11.611], [-17.678, 4.491, 11.611], [-23.336, 2.041, 11.611], [-21.921, 6.124, 11.611], [-3.536, 3.674, 11.611], [-2.121, 0.816, 11.611], [-0.707, 4.899, 11.611], [-6.364, 2.45, 11.611], [-4.95, 6.532, 11.611], [-10.607, 4.083, 11.611], [-9.193, 1.225, 11.611], [-7.779, 5.308, 11.611], [-13.436, 2.858, 11.611], [-12.021, 6.941, 11.611], [-16.264, 1.633, 11.611], [-14.85, 5.716, 11.611], [-18.386, 2.45, 10.045], [-16.971, 6.532, 10.045], [-15.557, 3.674, 10.045], [-21.214, 1.225, 10.045], [-19.8, 5.308, 10.045], [-1.414, 2.858, 10.045], [0.0, 0.0, 10.045], [-22.628, 4.083, 10.045], [-4.243, 1.633, 10.045], [-2.829, 5.716, 10.045], [-8.486, 3.266, 10.045], [-7.071, 0.408, 10.045], [-5.657, 4.491, 10.045], [-11.314, 2.041, 10.045], [-9.9, 6.124, 10.045], [-14.143, 0.816, 10.045], [-12.728, 4.899, 10.045], [-16.264, 1.633, 8.378], [-14.85, 5.716, 8.378], [-13.436, 2.858, 8.378], [-19.093, 0.408, 8.378], [-17.678, 4.491, 8.378], [-23.336, 2.041, 8.378], [-21.921, 6.124, 8.378], [-20.507, 3.266, 8.378], [-2.121, 0.816, 8.378], [-0.707, 4.899, 8.378], [-6.364, 2.45, 8.378], [-4.95, 6.532, 8.378], [-3.536, 3.674, 8.378], [-9.193, 1.225, 8.378], [-7.779, 5.308, 8.378], [-12.021, 6.941, 8.378], [-10.607, 4.083, 8.378], [-14.143, 0.816, 7.0], [-12.728, 4.899, 7.0], [-11.314, 2.041, 7.0], [-16.971, 6.532, 7.0], [-15.557, 3.674, 7.0], [-21.214, 1.225, 7.0], [-19.8, 5.308, 7.0], [-18.386, 2.45, 7.0], [-24.043, 6.941, 7.0], [-22.628, 4.083, 7.0], [-4.243, 1.633, 7.0], [-2.829, 5.716, 7.0], [-1.414, 2.858, 7.0], [-7.071, 0.408, 7.0], [-5.657, 4.491, 7.0], [-9.9, 6.124, 7.0], [-8.486, 3.266, 7.0]]}, "structure_after_dft": {"cell_A": [[0.0, 6.941, 0.0], [-24.043, 0.0, 0.0], [0.0, 0.0, 31.562]], "symbols": ["In", "In", "Se", "Se", "In", "In", "Se", "Se", "In", "In", "Se", "Se", "In", "In", "Se", "Se", "In", "In", "Se", "Se", "In", "In", "Se", "Se", "In", "In", "Se", "Se", "In", "In", "Se", "Se", "In", "In", "Se", "Se", "In", "In", "Se", "Se", "In", "In", "Se", "Se", "In", "In", "Se", "Se", "Mo", "Mo", "Mo", "Mo", "Mo", "Mo", "Mo", "Mo", "Mo", "Mo", "Mo", "Mo", "Mo", "Mo", "Mo", "Mo", "Mo", "Mo", "Mo", "Mo", "Mo", "Mo", "Mo", "Mo", "Mo", "Mo", "Mo", "Mo", "Mo", "Mo", "Mo", "Mo", "Mo", "Mo", "Mo", "Mo", "Mo", "Mo", "Mo", "Mo", "Mo", "Mo", "Mo", "Mo", "Mo", "Mo", "Mo", "Mo", "Mo", "Mo", "Mo", "Mo", "Mo", "Mo", "Mo", "Mo", "Mo", "Mo", "Mo", "Mo", "Mo", "Mo", "Mo", "Mo", "Mo", "Mo", "Mo", "Mo", "Mo", "Mo", "Mo", "Mo", "Mo", "Mo", "Mo", "Mo", "Mo", "Mo", "Mo", "Mo", "Mo", "Mo", "Mo", "Mo", "Mo", "Mo", "Mo", "Mo", "Mo", "Mo", "Mo", "Mo", "Mo", "Mo", "Mo", "Mo", "Mo", "Mo", "Mo", "Mo", "Mo", "Mo", "Mo", "Mo", "Mo", "Mo", "Mo", "Mo", "Mo", "Mo", "Mo", "Mo", "Mo", "Mo", "Mo", "Mo", "Mo", "Mo", "Mo"], "positions_A": [[-42.587, 3.64, 22.868], [-41.627, 4.624, 20.326], [-42.764, 5.905, 24.246], [-42.554, 6.316, 18.429], [-44.757, 6.87, 22.72], [-43.462, 8.319, 20.284], [-44.715, 9.316, 23.832], [-44.437, 10.095, 17.766], [-38.67, 3.098, 22.766], [-38.819, 5.238, 20.618], [-38.631, 5.871, 23.454], [-39.027, 5.826, 17.642], [-40.968, 7.252, 22.91], [-39.759, 8.237, 20.444], [-40.71, 9.446, 24.393], [-40.942, 9.711, 18.462], [-34.683, 3.539, 22.451], [-36.166, 4.104, 20.165], [-34.174, 5.926, 23.491], [-35.53, 6.073, 18.349], [-36.359, 7.152, 22.783], [-36.899, 7.769, 20.023], [-36.45, 9.394, 24.162], [-37.403, 9.682, 17.809], [-30.614, 3.34, 20.904], [-30.375, 2.333, 18.241], [-30.588, 5.614, 22.265], [-31.691, 5.144, 17.853], [-32.71, 6.944, 21.462], [-32.881, 7.597, 18.727], [-32.386, 9.272, 22.704], [-34.16, 9.825, 18.401], [-26.471, 3.526, 21.817], [-24.834, 4.889, 19.999], [-26.905, 5.876, 23.04], [-25.587, 6.804, 18.324], [-28.504, 6.79, 21.105], [-28.762, 6.683, 18.279], [-28.653, 9.15, 22.334], [-27.432, 10.564, 17.846], [-22.67, 3.538, 22.467], [-20.944, 4.819, 20.344], [-22.782, 5.76, 23.966], [-22.002, 6.271, 17.896], [-24.539, 6.844, 22.274], [-22.664, 8.207, 20.137], [-24.772, 9.212, 23.466], [-23.878, 10.035, 18.3], [-2.827, 5.755, 16.306], [-1.411, 2.871, 16.29], [0.037, -0.046, 16.308], [-5.596, 4.526, 16.349], [-4.212, 1.717, 16.246], [-9.891, 6.101, 16.299], [-8.538, 3.278, 16.318], [-7.122, 0.339, 16.321], [-12.815, 4.972, 16.333], [-11.345, 2.141, 16.299], [-17.064, 6.486, 16.28], [-15.459, 3.536, 16.394], [-14.127, 0.836, 16.213], [-19.912, 5.422, 16.403], [-18.338, 2.5, 16.297], [-22.496, 4.049, 16.345], [-21.225, 1.195, 16.24], [-0.699, 4.902, 14.806], [-23.306, 2.008, 14.786], [-21.926, 6.102, 14.758], [-3.518, 3.692, 14.776], [-2.128, 0.853, 14.78], [-7.796, 5.29, 14.793], [-6.359, 2.452, 14.829], [-4.952, 6.533, 14.805], [-10.607, 4.081, 14.791], [-9.191, 1.185, 14.809], [-14.878, 5.687, 14.811], [-13.429, 2.879, 14.759], [-12.044, 0.026, 14.779], [-17.683, 4.489, 14.801], [-16.248, 1.595, 14.782], [-20.482, 3.292, 14.796], [-19.117, 0.454, 14.784], [-22.628, 4.083, 13.213], [-21.214, 1.225, 13.213], [-19.8, 5.308, 13.213], [-1.414, 2.858, 13.213], [-24.043, 6.941, 13.213], [-5.657, 4.491, 13.213], [-4.243, 1.633, 13.213], [-2.829, 5.716, 13.213], [-8.486, 3.266, 13.213], [-7.071, 0.408, 13.213], [-12.728, 4.899, 13.213], [-11.314, 2.041, 13.213], [-9.9, 6.124, 13.213], [-15.557, 3.674, 13.213], [-14.143, 0.816, 13.213], [-18.386, 2.45, 13.213], [-16.971, 6.532, 13.213], [-20.507, 3.266, 11.652], [-19.093, 0.408, 11.652], [-17.678, 4.491, 11.652], [-23.336, 2.041, 11.652], [-21.921, 6.124, 11.652], [-3.536, 3.674, 11.652], [-2.121, 0.816, 11.652], [-0.707, 4.899, 11.652], [-6.364, 2.45, 11.652], [-4.95, 6.532, 11.652], [-10.607, 4.083, 11.652], [-9.193, 1.225, 11.652], [-7.779, 5.308, 11.652], [-13.436, 2.858, 11.652], [-12.021, 6.941, 11.652], [-16.264, 1.633, 11.652], [-14.85, 5.716, 11.652], [-18.386, 2.45, 10.07], [-16.971, 6.532, 10.07], [-15.557, 3.674, 10.07], [-21.214, 1.225, 10.07], [-19.8, 5.308, 10.07], [-1.414, 2.858, 10.07], [0.0, 0.0, 10.07], [-22.628, 4.083, 10.07], [-4.243, 1.633, 10.07], [-2.829, 5.716, 10.07], [-8.486, 3.266, 10.07], [-7.071, 0.408, 10.07], [-5.657, 4.491, 10.07], [-11.314, 2.041, 10.07], [-9.9, 6.124, 10.07], [-14.143, 0.816, 10.07], [-12.728, 4.899, 10.07], [-16.264, 1.633, 8.46], [-14.85, 5.716, 8.46], [-13.436, 2.858, 8.46], [-19.093, 0.408, 8.46], [-17.678, 4.491, 8.46], [-23.336, 2.041, 8.46], [-21.921, 6.124, 8.46], [-20.507, 3.266, 8.46], [-2.121, 0.816, 8.46], [-0.707, 4.899, 8.46], [-6.364, 2.45, 8.46], [-4.95, 6.532, 8.46], [-3.536, 3.674, 8.46], [-9.193, 1.225, 8.46], [-7.779, 5.308, 8.46], [-12.021, 6.941, 8.46], [-10.607, 4.083, 8.46], [-14.143, 0.816, 7.067], [-12.728, 4.899, 7.067], [-11.314, 2.041, 7.067], [-16.971, 6.532, 7.067], [-15.557, 3.674, 7.067], [-21.214, 1.225, 7.067], [-19.8, 5.308, 7.067], [-18.386, 2.45, 7.067], [-24.043, 6.941, 7.067], [-22.628, 4.083, 7.067], [-4.243, 1.633, 7.067], [-2.829, 5.716, 7.067], [-1.414, 2.858, 7.067], [-7.071, 0.408, 7.067], [-5.657, 4.491, 7.067], [-9.9, 6.124, 7.067], [-8.486, 3.266, 7.067]]}}], "notes_on_the_results": {"notes": ["in the first cell, the atoms of the sheet's lowest plane differ in height by 0.8 Å, so the barriers are means over unlike places", "in the second cell, the atoms of the sheet's lowest plane differ in height by 0.8 Å, so the barriers are means over unlike places", "a bond in the sheet has changed by over 10%, so the barriers only say where the free sheet's edges would lie"]}, "run_times": ["starting structure from the learned potential PET-MAD, 2 runs (150 to 167 atoms): 137 to 166 s each on 16 vCPUs (AMD EPYC).", "r²SCAN+rVV10 relaxation in our DFT code, 2 runs (150 to 167 atoms): 5,476 to 5,601 s each on 60 vCPUs (AMD EPYC).", "r²SCAN+rVV10 single point in our DFT code, 2 runs (150 to 167 atoms): 267 to 561 s each on 60 vCPUs (AMD EPYC).", "r²SCAN+rVV10 single points on the whole and its two parts in our DFT code, 2 runs (150 to 167 atoms): 616 to 1,010 s each on 60 vCPUs (AMD EPYC)."]}